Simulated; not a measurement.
{"formula": "Ni3Pb2S2", "space_group": "R-3m", "property": "surface energy and work function", "of": {"face": "(1 0 -1 1)", "termination": "half a plane of NiPb, with S at 1.05 Å beneath it as cut"}, "method": {"name": "r²SCAN on a slab", "program": "dft", "known_error": "In our r²SCAN tests, work functions were 0.2 eV too low on average and up to 0.7 (37 faces of 16 crystals), and five elements' mean surface energies within 21% of measurement; compounds' are untested."}, "notes": ["The slab has no spin, so any moment that Ni would take up at the face is left out.", "The surface stress is rough: in our test on one face of a metal, it went from 0.8 to 1.9 N/m with the mesh and the thickness.", "The cut leaves half of one plane on each side, and a face that ends in a whole plane can have very different values.", "The cut breaks 11.1 Ni–Pb (2.79 to 2.82 Å), 3.7 Ni–S (2.17 Å) and 3.7 Pb–S (3.10 Å) bonds per nm², besides 7.4 Pb–S (3.36 Å) contacts, for the two new faces together.", "The slab is bare and stoichiometric. A learned potential (PET-OMat) chose its cut and starting positions, from which r²SCAN relaxed it. A reconstruction may have been missed, and no other thickness was tried.", "The values leave out spin–orbit coupling."], "caution": "The crystal's structure or ground state is in some doubt; see the notes after the results.", "values": {"surface_energy_J_per_m2": 0.82, "work_function_eV": 4.44, "tensile_surface_stress_averaged_over_directions_N_per_m": 0.0, "outer_atoms_move_out_from_slab_middle_A": {"Ni": -0.64, "Pb": -0.28}}, "structure": {"cell": {"a": 5.635, "c": 13.581}, "sites": [["Ni", "9d", 0.5, 0, 0.5], ["Pb", "3a", 0, 0, 0], ["Pb", "3b", 0, 0, 0.5], ["S", "6c", 0, 0, 0.2721]], "relaxed_in": "r²SCAN", "starting_structure": "a measured one from the Crystallography Open Database", "slab": {"atoms": 42, "thickness_A": 13.8, "surface_cell": {"a": 5.64, "b": 9.62, "gamma": 90.0}}}, "ground_state": {"method": "r²SCAN", "program": "dft", "energy_above_hull_meV_per_atom": 4, "magnetic_order": "none"}, "notes_on_the_results": {"notes": ["The remaining notes are on the crystal's structure and ground state.", "Learned potentials relaxed some other structures of this formula and put them higher, and DFT didn't calculate them, so one may still be lower."]}, "run_times": {"this_property": ["The learned potential PET-OMat, first guess at the structure, which DFT may not use (7 atoms): 8 s on 4 vCPUs (AMD EPYC).", "The learned potential PET-OMat, screening and relaxations of candidate slabs, 3 runs (at most 112 atoms): from 56 s (1 face) to 5.0 min (12 faces) on 16 vCPUs, summing to 6.9 min.", "r²SCAN relaxation in a fixed cell, 5 runs (cell with vacuum): from 16 s (21 atoms, 49 k-points, 4 steps) to 2.9 min (56 atoms, 28 k-points, 6 steps) on 16 vCPUs (AMD EPYC), summing to 5.6 min.", "r²SCAN single point, 8 runs: from 11 s (21 atoms, 100 k-points, cell with vacuum) to 82 s (56 atoms, 50 k-points, cell with vacuum) on 16 vCPUs (AMD EPYC), summing to 6.5 min.", "r²SCAN single point, 2 runs (7 atoms): 37 s (1,500 k-points) and 77 s (1,700 k-points) on 4 vCPUs (AMD EPYC).", "Together these used 5.2 vCPU-hours.", "These runs were for 5 cuts of its faces together."]}}